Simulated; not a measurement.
{"formula": "Co2Ni7", "space_group": "P-31m", "property": "surface energy and work function", "of": {"face": "(1 0 -1 0)", "terminations": ["3 Ni, with CoNi2 at 1.23 Å beneath it as cut", "CoNi2, with CoNi2 at 1.22 Å beneath it as cut"]}, "method": {"name": "r²SCAN on a slab", "program": "dft", "known_error": "In our r²SCAN tests on four faces of Fe and Ni, work functions were 0.25 to 1.0 eV too low, and Fe's mean surface energy matched measurement; other magnets' are untested."}, "notes": ["The slab was started in the crystal's magnetic order, and no other was tried at the face.", "The surface stress is rough: in our test on one face of a metal, it went from 0.8 to 1.9 N/m with the mesh and the thickness.", "The moments are sizes, for each element's outermost atoms, however deep those lie. Each is within a sphere whose radius is about 0.4 of its atom's shortest bond, so a change in that bond at the face changes the value by that alone.", "The cut breaks 46.6 Ni–Ni (2.45 to 2.48 Å), 19.4 Co–Ni (2.46 Å) and 3.9 Co–Co (2.46 Å) bonds per nm², for the two new faces together.", "The slab's two sides differ, so its energy and stress are their means, and any pair of numbers is in the order of the terminations.", "The slab is bare and stoichiometric. A learned potential (PET-OMat) chose its cut and starting positions, from which r²SCAN relaxed it, with its middle held. A reconstruction may have been missed, and no other thickness was tried.", "The remaining notes are on the crystal's structure and ground state.", "r²SCAN puts the magnetic metals Cr, Fe and Co too low in energy beside many of their compounds, so one that has been made can seem unstable, most of all where that element is among its competing phases.", "r²SCAN can give a metal moments that are too large, or that the real one lacks, and can choose the wrong order."], "structure": {"cell": {"a": 4.256, "c": 6.049}, "sites": [["Co", "2c", "1/3", "2/3", 0], ["Ni", "1a", 0, 0, 0], ["Ni", "6k", 0.3355, 0, 0.3322]], "relaxed_in": "r²SCAN", "starting_structure": "a calculated one from the Alexandria database", "slab": {"atoms": 27, "thickness_A": 11.1, "surface_cell": {"a": 4.26, "b": 6.05, "gamma": 90.0}}}, "values": {"mean_surface_energy_J_per_m2": 2.56, "work_function_eV": [4.39, 4.32], "mean_tensile_surface_stress_averaged_over_directions_N_per_m": 1.8, "outer_atoms_move_out_from_slab_middle_A": [{"Ni": -0.08}, {"Ni": -0.08, "Co": -0.11}], "moment_within_spheres_of_topmost_atoms_μB": [{"Ni": 0.93, "Co": 2.04}, {"Ni": 0.9, "Co": 2.1}], "their_moment_within_spheres_in_the_crystal_μB": [{"Ni": 0.79, "Co": 1.99}, {"Ni": 0.79, "Co": 1.99}]}, "ground_state": {"method": "r²SCAN", "program": "dft", "energy_above_hull_meV_per_atom": 13, "magnetic_order": "ferromagnetic"}, "notes_on_the_results": {"notes": ["Another cut of this face gives 2.59 J/m²."]}, "run_times": {"this_property": ["The learned potential PET-OMat, first guess at the structure, which DFT may not use (9 atoms): 9 s on 4 vCPUs (AMD EPYC).", "The learned potential PET-OMat, screening and relaxations of candidate slabs, 3 runs (at most 96 atoms): from 45 s (1 face) to 91 s (13 faces) on 16 vCPUs, summing to 3.5 min.", "r²SCAN relaxation in a fixed cell, 5 runs (spin-polarised, cell with vacuum): from 15 s (18 atoms, 81 k-points, 4 steps) to 6.3 min (54 atoms, 25 k-points, 6 steps) on 16 vCPUs (AMD EPYC), summing to 17 min.", "r²SCAN single point, 8 runs (spin-polarised): from 36 s (18 atoms, 169 k-points, cell with vacuum) to 7.3 min (54 atoms, 64 k-points, cell with vacuum) on 16 vCPUs, summing to 26 min.", "r²SCAN single point, 2 runs (9 atoms, spin-polarised): 55 s (1,859 k-points) and 10 min (2,184 k-points) on 4 vCPUs (Intel Xeon).", "Together these used 13 vCPU-hours.", "These runs were for 5 cuts of its faces together."]}}